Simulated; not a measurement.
{"formula": "WCoRu", "space_group": "Ima2", "property": "plasma frequency and Fermi velocity", "method": {"name": "r²SCAN", "program": "The DFT code and BoltzTraP2 26.3.1", "known_error": "In our tests on 28 metals, its plasma frequencies missed the measured ones by 13% in the median and were mostly too high, most of all in the magnets Fe and FeSn, at 1.7 and 2.6 times the measured."}, "notes": ["BoltzTraP2 interpolated the bands from 390 irreducible k-points. The sums over the Fermi surface are at 300 K, without spin–orbit coupling. The plasma frequency is Drude's, unscreened. All electrons are taken to have one mean free path λ, which isn't calculated. Correlations that make electrons heavier are left out.", "These are the figures of the magnetic order that is given, and can change much with that order.", "The remaining notes are on the crystal's structure and ground state.", "r²SCAN puts the magnetic metals Cr, Fe and Co too low in energy beside many of their compounds, so one that has been made can seem unstable, most of all where that element is among its competing phases."], "caution": "The crystal's structure or ground state is in some doubt; see the notes after the results.", "structure": {"cell": {"a": 4.667, "b": 5.905, "c": 5.768}, "sites": [["W", "4b", 0.25, 0.1536, 0], ["Co", "4a", 0, 0, 0.3493], ["Ru", "4b", 0.25, 0.652, 0.2067]], "relaxed_in": "r²SCAN", "starting_structure": "a calculated one from the Alexandria database"}, "values": {"plasma_frequency_eV": 3.43, "rms_fermi_velocity_1e5_m_per_s": 2.74, "resistivity_times_mean_free_path_1e-16_ohm_m2": 12.5, "lowest_plasma_frequency_eV": 2.8, "highest_plasma_frequency_eV": 4.15, "resistivity_times_mean_free_path_along_best_axis_1e-16_ohm_m2": 8.74, "resistivity_times_mean_free_path_along_worst_axis_1e-16_ohm_m2": 17.7, "spin_polarisation_of_current_percent": -12}, "ground_state": {"method": "r²SCAN", "program": "dft", "energy_above_hull_meV_per_atom": 119, "magnetic_order": "ferromagnetic", "kind_of_order_is_decided_in_this_method": false}, "notes_on_the_results": {"notes": ["The plasma frequency is 4.15 eV along a, 3.19 along c and 2.80 along b, with a root mean square of 3.43.", "The resistivity times λ is 8.74 × 10⁻¹⁶ Ω m² along a, 14.6 along c and 17.7 along b, with a harmonic mean of 12.5.", "The mean plasma frequency is 2.28 eV for the majority spin and 2.56 eV for the minority spin, which add in squares. In these sums the two spins have 0.45 and 0.34 states per eV and atom, with root-mean-square velocities of 2.41 and 3.14 × 10⁵ m/s. With one relaxation time, the current's spin polarisation is 12%, in favour of the minority spin.", "The remaining notes are on the crystal's structure and ground state.", "The magnetic order is undecided, since the lowest states are too close to rank with confidence. DFT often gives a metal weak moments that the real one lacks, so this one's may not be real."]}, "run_times": {"this_property": ["r²SCAN single point with band energies, 3 runs (6 atoms, 1,440 k-points, spin-polarised): from 22 s (bands at 171 k-points) to 33 s (bands at 320 k-points) on 16 vCPUs (AMD EPYC), summing to 87 s.", "BoltzTraP2, band interpolation and Boltzmann transport, 2 runs (6 atoms, 13 bands): 8 s (390 irreducible k-points) and 10 s (171 irreducible k-points) on 4 vCPUs (Intel Xeon).", "Together these used 24 vCPU-minutes."]}}